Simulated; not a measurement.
{"formula": "Nb2WCo9", "space_group": "P4/mmm", "property": "optical response and colour of a metal", "method": {"name": "r²SCAN", "program": "dft", "known_error": "In our tests on 21 metals, its reflectance near 633 nm missed the measured one by 4 percentage points in the median, but by 19 to 28 in copper, TiN and AuAl₂, and in an earlier test by 38 in VN."}, "notes": ["The spectrum is that of independent particles, without local fields or spin–orbit coupling. The free electrons' damping isn't calculated, but taken as 0.1 eV. The transitions between bands are smeared by 0.1 eV, and their lifetimes, which would smooth peaks and dips, are left out.", "A reflectance is a flat surface's at normal incidence, and the colour is that of its mirror reflection in daylight. They and ε are means over polarisations. The film is free-standing and has that mean ε, and the sunlight is AM1.5G. The sphere is far smaller than the wavelength, and a value for a range is a mean over photon energy.", "These are the figures of the magnetic order that is given, and can change much with that order. The plasma energy and colour can be far off if the moments are false.", "The lowest plasmon is taken as the first energy at which ε₁ rises through zero with an ε₂ under 2, or under 5 if that zero is sharp. The strongest peak of energy loss can lie far higher. Over 8 eV ε₁ often grazes zero, so the plasmon can be many eV wide, and another zero could have counted. Its energy hasn't been tested against measurement.", "The remaining notes are on the crystal's structure and ground state.", "r²SCAN puts the magnetic metals Cr, Fe and Co too low in energy beside many of their compounds, so one that has been made can seem unstable, most of all where that element is among its competing phases.", "r²SCAN can give a metal moments that are too large, or that the real one lacks, and can choose the wrong order."], "values": {"unscreened_plasma_energy_of_free_electrons_eV": 3.65, "least_unscreened_plasma_energy_over_polarisations_eV": 3.37, "polarisation_of_plasmon_and_onset": "across c", "lowest_plasmon_eV": 10.23, "interband_onset_eV": null, "reflectance_percent": {"450 nm": 68, "550 nm": 66, "633 nm": 66, "650 nm": 66}, "permittivity_at_633_nm": {"ε1": 12, "ε2": 54}, "interband_ε2": {"0.5 eV": 24, "0.75 eV": 24, "1 eV": 28, "1.25 eV": 39, "1.5 eV": 48, "2 eV": 53, "3 eV": 28, "5 eV": 7.7}, "colour_CIELAB": {"L*": 85, "a*": 0, "b*": -1, "C*": 1}, "sunlight_absorbed_by_an_opaque_piece_percent": 36, "daylight_through_a_10_nm_film_percent": 7, "width_of_hyperbolic_range_eV": 0.0, "absorption_of_a_small_sphere_in_water_um2_per_um3": {"400 to 700 nm": 6.3, "700 to 1350 nm": 1.9}, "mean_interband_ε2_from_800_to_2500_nm": 32}, "structure": {"cell": {"a": 3.603, "c": 10.797}, "sites": [["Nb", "2g", 0, 0, 0.3323], ["W", "1a", 0, 0, 0], ["Co", "1c", 0.5, 0.5, 0], ["Co", "2e", 0, 0.5, 0.5], ["Co", "2h", 0.5, 0.5, 0.3306], ["Co", "4i", 0, 0.5, 0.1613]], "relaxed_in": "r²SCAN", "starting_structure": "a calculated one from the Alexandria database"}, "ground_state": {"method": "r²SCAN", "program": "dft", "energy_above_hull_meV_per_atom": 82, "magnetic_order": "ferromagnetic"}, "notes_on_the_results": {"notes": ["The free electrons' plasma energy is 3.65 eV (3.8 across c and 3.4 along c). The plasmon is given for light polarised across c, where the crystal conducts best. That polarisation's ε₁ first rises through zero at 0.58 eV, but with an ε₂ of 28 that is too damped to count as a plasmon. The lowest zero that is sharp, or has little loss, is the plasmon at 10.23 eV.", "Up to 8 eV, the mean ε₂ of the transitions between bands has local peaks of 56 at 1.8 eV and 4.0 at 7.7 eV. For light polarised across c, the ε₂ of the transitions between bands is already over 1 at 0.3 eV, the lowest energy that is looked at, so no onset is given. A clear window, in which it stays under 1 just above the plasmon, is looked for only where the plasmon lies under 5 eV.", "The absorption of a small sphere of it in water has no strong, clear peak between 0.5 and 5 eV, but rises to 52 μm² per μm³ by 5 eV. The sphere's plasmon needs ε₁ near −3.5 and a small ε₂.", "From 2.27 eV to 2.34 eV, ε₁ is negative for one polarisation and positive for another. But to count as hyperbolic it has to be larger in size than ε₂ in both, and no such range is 0.05 eV wide. Within that stretch it comes nearest at 2.29 eV, where ε is 0.69 + 47i across c and −0.60 + 47i along c."]}, "run_times": {"this_property": ["r²SCAN single point with independent-particle optics (12 atoms, 784 k-points, 196-point k-mesh for the optics, 205 bands, k·p interpolation between the k-points, spin-polarised): 3.0 min on 16 vCPUs (Intel Xeon)."]}}